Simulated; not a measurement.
{"material": "amorphous SiO₂/largely crystalline HfO₂ with an oxide layer of 50% Ag and 50% Mg", "family": "dipole layers between amorphous silica and largely crystalline hafnia", "design": {"dopant": "Mg", "codopant": "Ag", "share": 50}, "added_cations_1e14_per_cm2": {"Ag": 3.63, "Mg": 3.63}, "method": "Learned potentials made this structure. NEP89 quenched the two films, and PET-MAD relaxed them, and then, with every mass set to 25 u, melted the middle of the stack at 5000 K, held it at 3200 K for 4.5 ps, cooled it to 1400 K in 9 ps and then to 100 K, and relaxed it. r²SCAN at 500 eV (PAW, Γ point, dipole correction) then relaxed it for up to 12 steps, towards 0.12 eV/Å. Atoms tagged 0 stayed where the potentials put them, and those tagged 2 moved as one body. The undoped stacks' and crystalline oxides' values were calculated beforehand in the DFT code, with the same PAW files. A threshold shift is the vacuum step of a blank, which is the same stack with a layer of HfO₂, less this stack's.", "check_against_measurements": "This method missed its check: for six elements, differences between mean shifts were 0.32 V off, where 0.25 was allowed and predicting no change gives 0.44. That supports a large change's direction, and not its size. The other quantities are unchecked. No measured shift was compared for Ag.", "limits": "There is no silicon channel, gate metal or fixed charge, and the layer was put at the interface by hand. The potentials have no explicit long-range electrostatics. PET-MAD's energies favour large dipoles more than r²SCAN's do, so it probably exaggerates differences between layers. The slab's free faces can set its gap. The melt's height is fixed by an assumed volume for each oxide, which the added thickness mostly repeats.", "note": "This is one small glass. Its step scatters from glass to glass by 0.6 to 1.2 V, depending on the layer, so only the mean of many is a prediction. A state's shares are as the DFT code divides it among the atoms, and another division would give other shares.", "zero_of_the_shifts": "The blank only adds HfO₂ to HfO₂, which should shift nothing, yet its vacuum step lies 0.26 ± 0.05 V from that of the stack with no layer, for an unknown cause. So the zero of these shifts is unsure by about that much, and those from the blank were mostly more negative than the measured ones.", "threshold_shift_of_all_cells_V": {"mean": -0.776, "standard_error": 0.081, "cells": 123, "mean_from_the_stack_with_no_layer": -0.506}, "r2SCAN": {"vacuum_step_hafnia_less_silica_eV": -0.096, "slab_gap_eV": 1.751, "highest_filled_state_shares": {"Si": 0.01, "O": 0.36, "Hf": 0.02, "Mg": 0.01, "Ag": 0.6}, "lowest_empty_state_shares": {"Si": 0.06, "O": 0.45, "Hf": 0.01, "Mg": 0.01, "Ag": 0.47}, "threshold_shift_V": -1.447, "largest_force_left_eV_per_angstrom": 0.108, "dopants": {"Ag": {"effective_coordination_number": 2.91, "oxygen_bond_angstrom": 2.315, "share_of_its_oxygens_on_Si": 0.38, "share_of_its_oxygens_on_Hf": 0.69}, "Mg": {"effective_coordination_number": 3.95, "oxygen_bond_angstrom": 2.011, "share_of_its_oxygens_on_Si": 0.62, "share_of_its_oxygens_on_Hf": 0.54}}, "Si_O_Si_bridges": 43, "oxygens_on_one_Si": 10, "O_O_bonds": 0}, "structure_from_the_learned_potentials": {"cell_angstrom": [10.5, 10.5, 28.0], "elements": "Si O Si Si Si O O O O Si O O Si O O O O O Si O O Si O O Si Si O Si O Si O O O O Si O O Si O Si O O O Si Si O Si Si Si O Si O O O Si O O O O O O O O Si O O O O O Si O O Hf O Hf O O O O O O Hf O O O Hf Hf O Hf O O Hf Hf Hf O O Hf O Hf O O Hf Hf Hf O Hf O O O Hf O O Hf Hf Hf O O O O O O Hf O O Hf O O O O O O O O O O Hf O O Hf Hf O O O O Mg Ag O Ag Mg O Mg O Mg O O Ag Ag O", "tags": "00001001110001000001110011011001110110111000011011000011100110111100100022121212221221212222211121112112212222112212212112211122222111111211111111111111111111", "positions_angstrom": [[8.664, 9.329, 6.14], [10.185, 8.838, 6.079], [7.684, 6.596, 5.993], [7.259, 2.282, 8.419], [7.994, 8.527, 11.57], [2.057, 10.131, 6.061], [5.978, 1.662, 7.625], [2.687, 5.11, 10.943], [4.049, 6.944, 12.257], [2.868, 2.381, 8.99], [9.453, 3.037, 5.146], [3.985, 9.291, 7.536], [4.941, 5.082, 6.166], [10.145, 10.495, 9.45], [10.035, 4.465, 7.396], [1.264, 8.725, 8.125], [8.048, 9.364, 7.66], [1.68, 3.224, 8.193], [7.469, 8.053, 8.46], [3.879, 10.443, 12.235], [3.698, 7.334, 9.618], [4.706, 9.735, 15.517], [6.226, 5.941, 5.65], [8.746, 0.332, 5.53], [5.276, 4.412, 9.085], [3.877, 6.236, 10.844], [8.416, 2.32, 7.304], [9.014, 0.69, 10.409], [4.198, 3.251, 9.092], [5.539, 1.998, 6.08], [4.389, 0.881, 5.809], [0.834, 6.394, 12.246], [0.22, 8.162, 10.538], [7.738, 1.302, 9.589], [3.386, 0.126, 6.851], [2.959, 1.67, 10.488], [0.409, 4.972, 9.835], [2.026, 5.938, 6.014], [8.4, 10.115, 11.453], [3.406, 0.079, 10.698], [6.793, 3.733, 9.071], [6.88, 1.986, 5.157], [7.811, 8.13, 5.392], [4.512, 8.522, 8.838], [0.859, 4.606, 8.31], [9.64, 1.98, 11.135], [9.95, 2.652, 12.613], [1.22, 8.806, 6.503], [1.087, 5.075, 11.342], [5.216, 5.34, 10.403], [9.922, 4.499, 5.766], [8.8, 5.603, 5.371], [1.813, 5.718, 7.615], [5.887, 7.891, 8.319], [0.253, 7.939, 12.184], [0.588, 3.801, 12.217], [6.675, 8.235, 12.41], [4.932, 5.23, 7.77], [3.539, 5.602, 5.548], [2.074, 9.807, 10.322], [5.208, 3.091, 13.971], [0.9, 5.006, 5.25], [4.632, 9.773, 9.926], [0.765, 9.301, 9.56], [7.885, 8.01, 10.008], [9.132, 7.762, 12.447], [4.967, 3.49, 5.856], [1.839, 7.519, 5.761], [0.934, 9.05, 13.091], [8.409, 1.913, 5.733], [7.998, 6.759, 7.608], [3.024, 1.074, 8.094], [6.282, 5.295, 21.328], [7.393, 3.545, 21.037], [3.975, 2.549, 15.774], [10.115, 0.043, 20.84], [5.992, 3.464, 16.634], [7.724, 1.796, 22.851], [8.88, 1.855, 18.964], [4.915, 1.793, 22.803], [10.114, 3.538, 20.836], [3.617, 0.042, 22.426], [5.89, 7.103, 17.107], [2.145, 0.042, 21.034], [7.395, 0.047, 21.038], [9.86, 0.086, 18.685], [1.03, 1.792, 21.317], [3.34, 5.707, 18.454], [1.032, 8.792, 21.319], [2.473, 8.794, 22.849], [2.472, 1.795, 22.843], [8.87, 3.543, 22.424], [1.032, 5.291, 21.318], [10.231, 3.368, 18.719], [5.567, 9.801, 16.932], [2.703, 1.785, 14.482], [6.282, 8.797, 21.326], [7.996, 8.608, 15.539], [10.091, 7.166, 18.73], [8.482, 6.673, 17.64], [4.866, 0.045, 20.843], [1.879, 8.979, 17.292], [6.986, 5.324, 17.274], [8.869, 0.045, 22.426], [7.726, 5.294, 22.854], [7.044, 3.53, 14.582], [10.167, 1.794, 22.796], [4.916, 5.294, 22.802], [2.144, 7.042, 21.036], [6.279, 1.796, 21.327], [8.417, 3.933, 17.768], [0.916, 3.634, 17.155], [3.618, 7.042, 22.428], [3.615, 3.542, 22.426], [4.774, 0.05, 18.676], [10.112, 7.042, 20.836], [4.916, 8.792, 22.799], [3.496, 8.845, 18.52], [2.473, 5.292, 22.848], [10.39, 1.507, 13.618], [6.092, 1.558, 19.065], [8.872, 7.043, 22.427], [7.726, 8.799, 22.853], [7.931, 2.103, 15.56], [1.955, 5.26, 17.155], [0.851, 8.801, 19.169], [4.864, 7.043, 20.843], [10.168, 5.291, 22.792], [4.864, 3.543, 20.844], [2.145, 3.544, 21.031], [10.168, 8.788, 22.795], [0.838, 1.728, 19.237], [6.095, 5.476, 19.134], [6.034, 8.821, 19.221], [3.798, 1.453, 17.505], [7.42, 8.668, 17.39], [1.023, 7.123, 17.07], [7.394, 7.046, 21.043], [7.435, 2.058, 17.546], [4.769, 7.084, 18.773], [5.0, 0.714, 14.93], [8.862, 8.784, 18.904], [7.119, 5.469, 15.13], [8.124, 0.127, 17.438], [6.936, 7.502, 14.393], [7.661, 4.136, 11.185], [5.178, 8.525, 14.565], [8.847, 0.057, 14.806], [1.385, 0.312, 14.024], [8.527, 3.428, 13.053], [4.25, 1.499, 13.293], [3.09, 9.494, 15.776], [4.807, 8.691, 12.666], [0.55, 5.326, 19.121], [0.486, 10.309, 17.018], [3.796, 3.293, 18.854], [3.698, 5.732, 14.073], [3.227, 4.507, 15.798]]}, "structure_after_r2SCAN": {"cell_angstrom": [10.5, 10.5, 28.0], "elements": "Si O Si Si Si O O O O Si O O Si O O O O O Si O O Si O O Si Si O Si O Si O O O O Si O O Si O Si O O O Si Si O Si Si Si O Si O O O Si O O O O O O O O Si O O O O O Si O O Hf O Hf O O O O O O Hf O O O Hf Hf O Hf O O Hf Hf Hf O O Hf O Hf O O Hf Hf Hf O Hf O O O Hf O O Hf Hf Hf O O O O O O Hf O O Hf O O O O O O O O O O Hf O O Hf Hf O O O O Mg Ag O Ag Mg O Mg O Mg O O Ag Ag O", "tags": "00001001110001000001110011011001110110111000011011000011100110111100100022121212221221212222211121112112212222112212212112211122222111111211111111111111111111", "positions_angstrom": [[8.664, 9.329, 6.14], [10.185, 8.838, 6.079], [7.684, 6.596, 5.993], [7.259, 2.282, 8.419], [8.037, 8.505, 11.51], [2.057, 10.131, 6.061], [5.978, 1.662, 7.625], [2.681, 5.144, 10.837], [4.013, 7.09, 12.079], [2.889, 2.401, 8.973], [9.453, 3.037, 5.146], [3.985, 9.291, 7.536], [4.941, 5.082, 6.166], [10.108, 10.458, 9.36], [10.035, 4.465, 7.396], [1.264, 8.725, 8.125], [8.048, 9.364, 7.66], [1.68, 3.224, 8.193], [7.469, 8.053, 8.46], [3.859, 10.54, 12.183], [3.646, 7.317, 9.486], [4.734, 10.057, 15.153], [6.226, 5.941, 5.65], [8.746, 0.332, 5.53], [5.316, 4.411, 9.079], [3.867, 6.267, 10.734], [8.416, 2.32, 7.304], [9.027, 0.684, 10.349], [4.235, 3.245, 9.061], [5.539, 1.998, 6.08], [4.389, 0.881, 5.809], [0.862, 6.407, 12.239], [0.27, 8.168, 10.544], [7.718, 1.281, 9.574], [3.386, 0.126, 6.851], [2.971, 1.726, 10.478], [0.359, 5.026, 9.814], [2.026, 5.938, 6.014], [8.429, 10.09, 11.383], [3.374, 0.119, 10.672], [6.824, 3.745, 9.038], [6.88, 1.986, 5.157], [7.811, 8.13, 5.392], [4.512, 8.522, 8.838], [0.859, 4.606, 8.31], [9.725, 1.96, 11.013], [9.933, 2.723, 12.469], [1.22, 8.806, 6.503], [1.111, 5.116, 11.31], [5.214, 5.373, 10.364], [9.922, 4.499, 5.766], [8.8, 5.603, 5.371], [1.813, 5.718, 7.615], [5.887, 7.891, 8.319], [0.275, 7.962, 12.204], [0.645, 3.806, 12.115], [6.661, 8.202, 12.221], [4.932, 5.23, 7.77], [3.539, 5.602, 5.548], [2.042, 9.891, 10.264], [5.142, 3.367, 13.537], [0.9, 5.006, 5.25], [4.611, 9.734, 9.96], [0.75, 9.307, 9.544], [7.981, 7.927, 9.963], [9.145, 7.713, 12.382], [4.967, 3.49, 5.856], [1.839, 7.519, 5.761], [0.906, 9.082, 13.116], [8.409, 1.913, 5.733], [7.998, 6.759, 7.608], [3.024, 1.074, 8.094], [6.337, 5.527, 20.88], [7.449, 3.778, 20.589], [3.984, 2.775, 15.469], [10.17, 0.275, 20.392], [5.997, 3.667, 16.239], [7.779, 2.028, 22.403], [8.931, 2.061, 18.514], [4.97, 2.025, 22.355], [10.169, 3.77, 20.387], [3.673, 0.275, 21.978], [5.932, 7.32, 16.658], [2.201, 0.274, 20.586], [7.45, 0.28, 20.59], [9.955, 0.331, 18.209], [1.085, 2.025, 20.868], [3.357, 5.96, 18.044], [1.087, 9.025, 20.871], [2.529, 9.026, 22.401], [2.528, 2.027, 22.394], [8.925, 3.775, 21.976], [1.087, 5.524, 20.87], [10.254, 3.591, 18.276], [5.631, 10.106, 16.545], [2.64, 2.048, 14.261], [6.338, 9.029, 20.878], [8.002, 8.755, 15.169], [10.127, 7.393, 18.294], [8.502, 6.877, 17.284], [4.921, 0.278, 20.395], [1.934, 9.149, 16.873], [7.025, 5.515, 16.865], [8.924, 0.277, 21.978], [7.781, 5.526, 22.405], [6.986, 3.714, 14.163], [10.223, 2.026, 22.348], [4.971, 5.526, 22.354], [2.199, 7.275, 20.587], [6.335, 2.028, 20.879], [8.451, 4.125, 17.312], [0.894, 3.86, 16.686], [3.673, 7.274, 21.979], [3.671, 3.775, 21.978], [4.799, 0.288, 18.281], [10.168, 7.274, 20.388], [4.971, 9.024, 22.351], [3.561, 9.046, 18.071], [2.528, 5.525, 22.4], [10.328, 1.631, 13.541], [6.151, 1.765, 18.63], [8.927, 7.275, 21.979], [7.781, 9.031, 22.405], [7.845, 2.261, 15.108], [1.937, 5.48, 16.771], [0.918, 9.055, 18.701], [4.92, 7.275, 20.395], [10.223, 5.523, 22.344], [4.92, 3.775, 20.396], [2.2, 3.777, 20.583], [10.223, 9.02, 22.347], [0.883, 1.953, 18.772], [6.127, 5.694, 18.698], [6.09, 9.033, 18.782], [3.8, 1.699, 17.189], [7.467, 8.906, 17.015], [1.036, 7.339, 16.623], [7.449, 7.278, 20.595], [7.473, 2.246, 17.101], [4.814, 7.309, 18.332], [5.007, 1.041, 14.579], [8.95, 9.03, 18.471], [7.109, 5.642, 14.745], [8.229, 0.336, 16.989], [6.818, 7.605, 14.214], [8.329, 4.877, 10.81], [5.194, 8.8, 14.28], [8.785, 0.133, 14.346], [1.31, 0.506, 14.28], [8.534, 3.601, 12.698], [4.085, 1.788, 12.956], [3.11, 9.839, 15.399], [4.836, 8.824, 12.405], [0.608, 5.55, 18.67], [0.605, 10.541, 16.477], [3.861, 3.629, 18.402], [3.764, 5.9, 13.836], [3.276, 4.732, 15.498]]}, "run_times": ["melt and quench of 2 cells with the learned potential PET-MAD, 64 runs (158 atoms): 2,712 to 5,168 s each on 4 vCPUs (AMD EPYC, Intel Xeon).", "r²SCAN relaxation, 124 runs (158 atoms): 103 to 993 s each on 16 vCPUs (AMD EPYC, Intel Xeon).", "HSE06 single point, 3 runs (158 atoms): 887 to 1,082 s each on 16 vCPUs (Intel Xeon)."]}